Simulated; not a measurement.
{"material": "TiAl(101) on GeO₂(110) (rutile structure)", "family": "metal films on ceramics with which they would react", "design": {"metal": "TiAl(101)", "substrate": "r-GeO2(110)"}, "interface": "TiAl(101) on GeO₂(110) (rutile structure)", "metal_structure": "L1₀", "model": "A clean film on a clean face, at 0 K. It is strained to a common cell with at least six of its atoms to a layer, and never to a smaller one or a multiple of that, even where the two lattices match, so it usually meets the face at many different sites. The work of adhesion is the work to part them, or twice the metal's surface energy if that is less. The contact angle follows from it by the Young–Dupré equation.", "method": "r²SCAN+rVV10 with PAW at 450 eV, in the DFT code. The learned potential PET-MAD searched for the face's reconstruction and the film's placing, and DFT relaxed the lowest that it found, with the ceramic's lower half held and the film's outer layers rigid. There is no dipole correction. The ceramic's surface energy is the mean for slabs of six and of seven layers, which give 1.44 and 1.45 J/m², by r²SCAN+rVV10, with its own PAW datasets and a smooth cutoff centred on 540 eV. Those two had every atom free, 0.05 eV of smearing and a dipole correction. Each material's crystal, the ceramic's surface energy, the metal's and an insulator's band edges were calculated once beforehand, and aren't among this design's timed runs. The crystals and edges are from the DFT code, and a surface energy whose method isn't given above is from the DFT code.", "check_against_measurements": {"summary": "This method failed its check. On 45 pairs that would react, changes in the work of adhesion were 1.3 J/m² from those of liquid drops, mostly read at second hand, where 0.45 was allowed and predicting none gives 0.94. Under half of the large changes had the right sign. The drops' works were divided by 0.78, for temperature. A real drop lies on the products of its reaction, while this film lies on the unreacted crystal. The angle was not scored, and the height and any barrier are unchecked.", "properties": {}}, "warnings": ["A barrier below about 1 eV may be no barrier at all, since r²SCAN's Fermi level stops near its own conduction edge, which lies up to 0.8 eV below HSE06's.", "The film is perfectly ordered, and none of its elements is let gather at a face. Its contact angle is only formal."], "caution": "Some of these results are doubtful; see the notes after them.", "work_of_adhesion_J_per_m2": 2.2, "work_to_part_J_per_m2": 2.2, "work_to_part_before_sides_relax_J_per_m2": 4.03, "work_to_part_by_PET_MAD_J_per_m2": 1.72, "given_back_as_sides_relax_J_per_m2": {"film": 0.12, "ceramic": 1.71}, "contact_angle_degrees": 86, "metal_surface_energy_J_per_m2": 2.05, "ceramic_surface_energy_mean_of_both_faces_J_per_m2": 1.44, "first_layer_above_highest_ceramic_atom_angstrom": 1.74, "first_layer_to_nearest_ceramic_atom": {"Al–O": {"least_angstrom": 1.86, "mean_angstrom": 2.57, "film_atoms": 5, "film_atoms_near_the_least": 2, "near_means_within_angstrom": 0.35}, "Al–Ge": {"least_angstrom": 3.09, "mean_angstrom": 3.27, "film_atoms": 5, "film_atoms_near_the_least": 4, "near_means_within_angstrom": 0.35}, "Ti–O": {"least_angstrom": 1.9, "mean_angstrom": 2.42, "film_atoms": 5, "film_atoms_near_the_least": 2, "near_means_within_angstrom": 0.35}, "Ti–Ge": {"least_angstrom": 2.75, "mean_angstrom": 3.05, "film_atoms": 5, "film_atoms_near_the_least": 3, "near_means_within_angstrom": 0.35}}, "in_the_top_angstrom_of_a_cell_of_the_bare_face": "1 O", "area_angstrom2": 71.4, "film_principal_strains": [0.0693, -0.0357], "angle_as_laid_between_film_shortest_in_plane_bond_and_face_shortest_repeat_degrees": 65.2, "k_mesh": [5, 2, 1], "electron_barrier_with_HSE06_edges_eV": 0.47, "ceramic_HSE06_gap_on_its_mesh_eV": 3.82, "barrier_range_over_the_middle_atoms_eV": 2.41, "barrier_definition": "The bulk's HSE06 conduction edge, lined up on the electrostatic potential at the slab's middle atoms, less the slab's r²SCAN+rVV10 Fermi level. The range is the span of those atoms' line-ups. That span is between single sites of a thin, relaxed slab, and isn't the mean's error. In 173 test designs the innermost atoms alone moved the mean by at most about 0.25 eV.", "bulk_HSE06_and_r2SCAN_edges_seconds_on_16_CPUs": 10, "crystals": ["TiAl is indexed in P4/mmm, with a = 2.806 Å, c = 4.057 Å, as DFT relaxed it. It started from the Materials Project's entry mp-1953, which PET-MAD relaxed first."], "structure_relaxed_by_PET_MAD": {"cell_angstrom": [[0.0, 5.737, 0.0], [-12.438, 0.0, 0.0], [0.0, 0.0, 28.518]], "elements": ["O", "O", "O", "O", "Ge", "Ge", "Ge", "Ge", "O", "O", "O", "O", "O", "O", "O", "O", "Ge", "Ge", "Ge", "Ge", "O", "O", "O", "O", "O", "O", "O", "O", "Ge", "Ge", "Ge", "Ge", "O", "O", "O", "O", "O", "O", "O", "O", "Ge", "Ge", "Ge", "Ge", "O", "O", "O", "O", "O", "O", "O", "O", "Ge", "Ge", "Ge", "Ge", "O", "O", "O", "O", "O", "O", "O", "O", "Ge", "Ge", "Ge", "Ge", "O", "O", "O", "O", "Ti", "Ti", "Ti", "Ti", "Ti", "Al", "Al", "Al", "Al", "Al", "Ti", "Ti", "Ti", "Ti", "Ti", "Al", "Al", "Al", "Al", "Al", "Ti", "Ti", "Ti", "Ti", "Ti", "Al", "Al", "Al", "Al", "Al", "Ti", "Ti", "Ti", "Ti", "Ti", "Al", "Al", "Al", "Al", "Al"], "positions_angstrom": [[-3.109, 5.736, 5.5], [-9.328, 5.736, 5.5], [-3.109, 2.868, 5.5], [-9.328, 2.868, 5.5], [-3.109, 1.434, 6.576], [-9.328, 1.434, 6.576], [-3.109, 4.302, 6.576], [-9.328, 4.302, 6.576], [-5.066, 1.434, 6.584], [-11.286, 1.434, 6.584], [-5.066, 4.302, 6.584], [-11.286, 4.302, 6.584], [-1.152, 1.434, 6.583], [-7.372, 1.434, 6.583], [-1.152, 4.302, 6.583], [-7.372, 4.302, 6.583], [-12.438, 5.737, 6.834], [-6.219, 5.737, 6.834], [-12.438, 2.868, 6.834], [-6.219, 2.868, 6.834], [-3.11, 5.737, 7.942], [-9.329, 5.737, 7.942], [-3.11, 2.868, 7.942], [-9.329, 2.868, 7.942], [0.0, 5.737, 8.642], [-6.219, 5.737, 8.642], [0.0, 2.868, 8.642], [-6.219, 2.868, 8.642], [0.0, 1.434, 9.844], [-6.219, 1.434, 9.844], [0.0, 4.303, 9.844], [-6.219, 4.303, 9.844], [-1.901, 1.434, 9.844], [-8.12, 1.434, 9.844], [-1.901, 4.303, 9.844], [-8.12, 4.303, 9.844], [-4.318, 1.434, 9.844], [-10.537, 1.434, 9.844], [-4.318, 4.303, 9.844], [-10.537, 4.303, 9.844], [-3.11, 0.0, 9.844], [-9.329, 0.0, 9.844], [-3.11, 2.869, 9.844], [-9.329, 2.869, 9.844], [-12.442, 5.734, 11.02], [-6.248, 5.742, 11.065], [-12.449, 2.875, 11.042], [-6.226, 2.866, 11.026], [-3.082, 5.745, 11.829], [-9.25, 5.724, 11.829], [-3.083, 2.893, 11.857], [-9.264, 2.841, 11.822], [-3.086, 1.45, 13.015], [-9.35, 1.416, 13.014], [-3.089, 4.338, 13.036], [-9.302, 4.267, 13.018], [-4.991, 1.415, 13.077], [-11.24, 1.477, 13.088], [-4.988, 4.386, 13.158], [-11.217, 4.237, 13.132], [-1.178, 1.507, 13.168], [-7.374, 1.304, 13.457], [-1.201, 4.22, 13.263], [-7.374, 4.31, 13.214], [-12.392, 5.797, 13.737], [-6.192, 5.738, 12.834], [-12.429, 2.888, 12.81], [-6.141, 2.884, 13.742], [-2.994, 5.81, 14.311], [-9.423, 5.722, 14.258], [-3.246, 2.91, 14.399], [-9.279, 2.82, 14.276], [-4.738, 2.528, 16.083], [-2.225, 3.382, 16.082], [-7.224, 1.312, 15.946], [-9.679, 0.036, 16.15], [-12.201, 4.688, 16.175], [-2.306, 0.52, 16.056], [-12.302, 1.852, 16.203], [-4.891, -0.315, 16.249], [-7.228, 4.22, 16.263], [-9.776, 2.988, 16.074], [-3.143, -0.866, 18.368], [-13.107, 0.334, 18.412], [-5.601, 3.767, 18.464], [-8.119, 2.66, 18.349], [-10.615, 1.494, 18.403], [-3.147, 2.029, 18.354], [-13.088, 3.206, 18.422], [-5.661, 0.953, 18.398], [-8.093, -0.187, 18.42], [-10.6, 4.365, 18.42], [-3.971, 0.595, 20.711], [-13.921, 1.742, 20.711], [-6.458, -0.553, 20.711], [-8.946, 4.037, 20.711], [-11.434, 2.89, 20.711], [-3.97, 3.463, 20.711], [-13.921, 4.611, 20.711], [-6.458, 2.316, 20.711], [-8.946, 1.168, 20.711], [-11.434, 0.021, 20.711], [-4.776, 2.08, 23.018], [-2.288, 3.227, 23.018], [-7.263, 0.932, 23.018], [-9.751, -0.215, 23.018], [-12.239, 4.375, 23.018], [-2.288, 0.359, 23.018], [-12.239, 1.506, 23.018], [-4.776, -0.789, 23.018], [-7.263, 3.801, 23.018], [-9.751, 2.654, 23.018]]}, "structure_relaxed_by_DFT": {"cell_angstrom": [[0.0, 5.737, 0.0], [-12.438, 0.0, 0.0], [0.0, 0.0, 28.518]], "elements": ["O", "O", "O", "O", "Ge", "Ge", "Ge", "Ge", "O", "O", "O", "O", "O", "O", "O", "O", "Ge", "Ge", "Ge", "Ge", "O", "O", "O", "O", "O", "O", "O", "O", "Ge", "Ge", "Ge", "Ge", "O", "O", "O", "O", "O", "O", "O", "O", "Ge", "Ge", "Ge", "Ge", "O", "O", "O", "O", "O", "O", "O", "O", "Ge", "Ge", "Ge", "Ge", "O", "O", "O", "O", "O", "O", "O", "O", "Ge", "Ge", "Ge", "Ge", "O", "O", "O", "O", "Ti", "Ti", "Ti", "Ti", "Ti", "Al", "Al", "Al", "Al", "Al", "Ti", "Ti", "Ti", "Ti", "Ti", "Al", "Al", "Al", "Al", "Al", "Ti", "Ti", "Ti", "Ti", "Ti", "Al", "Al", "Al", "Al", "Al", "Ti", "Ti", "Ti", "Ti", "Ti", "Al", "Al", "Al", "Al", "Al"], "positions_angstrom": [[-3.109, 5.736, 5.5], [-9.328, 5.736, 5.5], [-3.109, 2.868, 5.5], [-9.328, 2.868, 5.5], [-3.109, 1.434, 6.576], [-9.328, 1.434, 6.576], [-3.109, 4.302, 6.576], [-9.328, 4.302, 6.576], [-5.066, 1.434, 6.584], [-11.286, 1.434, 6.584], [-5.066, 4.302, 6.584], [-11.286, 4.302, 6.584], [-1.152, 1.434, 6.583], [-7.372, 1.434, 6.583], [-1.152, 4.302, 6.583], [-7.372, 4.302, 6.583], [-12.438, 5.737, 6.834], [-6.219, 5.737, 6.834], [-12.438, 2.868, 6.834], [-6.219, 2.868, 6.834], [-3.11, 5.737, 7.942], [-9.329, 5.737, 7.942], [-3.11, 2.868, 7.942], [-9.329, 2.868, 7.942], [0.0, 5.737, 8.642], [-6.219, 5.737, 8.642], [0.0, 2.868, 8.642], [-6.219, 2.868, 8.642], [0.0, 1.434, 9.844], [-6.219, 1.434, 9.844], [0.0, 4.303, 9.844], [-6.219, 4.303, 9.844], [-1.901, 1.434, 9.844], [-8.12, 1.434, 9.844], [-1.901, 4.303, 9.844], [-8.12, 4.303, 9.844], [-4.318, 1.434, 9.844], [-10.537, 1.434, 9.844], [-4.318, 4.303, 9.844], [-10.537, 4.303, 9.844], [-3.11, 0.0, 9.844], [-9.329, 0.0, 9.844], [-3.11, 2.869, 9.844], [-9.329, 2.869, 9.844], [-12.446, 5.734, 11.017], [-6.242, 5.74, 11.045], [-12.455, 2.874, 11.03], [-6.224, 2.867, 11.028], [-3.086, 5.743, 11.784], [-9.272, 5.728, 11.777], [-3.095, 2.89, 11.806], [-9.271, 2.853, 11.773], [-3.086, 1.45, 12.969], [-9.35, 1.427, 12.959], [-3.094, 4.335, 12.984], [-9.313, 4.281, 12.97], [-4.986, 1.406, 13.006], [-11.23, 1.471, 13.014], [-4.98, 4.379, 13.095], [-11.216, 4.253, 13.031], [-1.196, 1.486, 13.071], [-7.408, 1.336, 13.303], [-1.22, 4.228, 13.187], [-7.391, 4.318, 13.127], [-12.392, 5.768, 13.616], [-6.196, 5.736, 12.835], [-12.431, 2.877, 12.823], [-6.151, 2.876, 13.613], [-2.977, 5.812, 14.27], [-9.435, 5.732, 14.201], [-3.25, 2.908, 14.322], [-9.291, 2.836, 14.218], [-4.707, 2.559, 16.02], [-2.159, 3.401, 15.959], [-7.141, 1.33, 15.953], [-9.606, 0.075, 16.093], [-12.139, 4.678, 16.131], [-2.323, 0.563, 15.999], [-12.29, 1.868, 16.099], [-4.905, -0.272, 16.164], [-7.213, 4.254, 16.196], [-9.774, 3.024, 16.007], [-3.128, -0.876, 18.264], [-13.116, 0.339, 18.321], [-5.614, 3.806, 18.389], [-8.124, 2.673, 18.259], [-10.639, 1.531, 18.304], [-3.118, 2.019, 18.277], [-13.074, 3.209, 18.343], [-5.638, 0.967, 18.355], [-8.072, -0.184, 18.37], [-10.577, 4.372, 18.363], [-3.994, 0.588, 20.626], [-13.944, 1.736, 20.626], [-6.481, -0.559, 20.626], [-8.969, 4.03, 20.626], [-11.457, 2.883, 20.626], [-3.994, 3.457, 20.626], [-13.944, 4.604, 20.626], [-6.481, 2.309, 20.626], [-8.969, 1.162, 20.626], [-11.457, 0.014, 20.626], [-4.799, 2.074, 22.934], [-2.311, 3.221, 22.934], [-7.286, 0.926, 22.934], [-9.774, -0.221, 22.934], [-12.262, 4.368, 22.934], [-2.311, 0.352, 22.934], [-12.262, 1.5, 22.934], [-4.799, -0.795, 22.934], [-7.286, 3.795, 22.934], [-9.774, 2.647, 22.934]]}, "notes_on_the_results": {"warnings": ["The film lies on a thinner slab than the surface energy is for, and wasn't tried on a thicker one.", "By PET-MAD's energies of known phases, these two would react, by 1.09 eV an atom. This is their contact before any new phase has grown."]}, "run_times": ["search of a film's placings with PET-MAD (112 atoms): 56 s on 16 vCPUs (Intel Xeon).", "r²SCAN+rVV10 relaxation of a slab, 5 runs (40 to 112 atoms): 65 to 646 s each on 16 vCPUs (AMD EPYC, Intel Xeon).", "r²SCAN+rVV10 levels of a slab (112 atoms): 123 s on 16 vCPUs (Intel Xeon)."]}